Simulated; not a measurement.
{"formula": "Zr3NiIrPtAl3", "space_group": "P-6", "property": "Bader charges", "method": {"name": "r²SCAN, with Bader's analysis of the density", "program": "our DFT code", "known_error": "In our tests on over 100 crystals, our DFT code's and VASP's mean charges of an element differed by 0.01 e in the median, and by about 0.3 e at most, in perchlorates, where our DFT code's match a calculation with all the electrons."}, "notes": ["A Bader charge is not an oxidation state: in a salt it's usually smaller, and in an alloy it also counts how the atoms share the space.", "Our own script averages the atoms' charges, and gives any maximum of the density on a bond between two like atoms of a non-metal or metalloid to those atoms.", "Electrons between the atoms, as in an electride, count as an atom's unless the density has a maximum there.", "The values leave out spin–orbit coupling."], "structure": {"cell": {"a": 7.148, "c": 3.453}, "sites": [["Zr", "3j", 0.0071, 0.4039, 0], ["Ni", "1a", 0, 0, 0], ["Ir", "1d", "1/3", "2/3", 0.5], ["Pt", "1f", "2/3", "1/3", 0.5], ["Al", "3k", 0.2467, 0.2456, 0.5]], "relaxed_in": "r²SCAN", "starting_structure": "a calculated one from the Open Quantum Materials Database"}, "values": {"mean_charges_e": {"Zr": 1.66, "Ni": -3.0, "Ir": -3.04, "Pt": -2.77, "Al": 1.28}, "mean_basin_volumes_Å3": {"Zr": 13.6, "Ni": 25.0, "Ir": 28.8, "Pt": 28.6, "Al": 9.9}}, "ground_state": {"method": "r²SCAN", "program": "our DFT code", "energy_above_hull_meV_per_atom": 1, "magnetic_order": "none"}, "run_times": {"this_property": ["Our DFT code, r²SCAN single point with Bader charges (9 atoms, 686 k-points): 39 s on 4 vCPUs (AMD EPYC)."]}}